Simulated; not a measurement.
{"formula": "CsP4N7", "space_group": "Pnma", "property": "lattice thermal conductivity", "of": {"temperature_K": 600}, "method": {"name": "the phonons' Boltzmann equation with three-phonon, four-phonon and isotope scattering, and wave-like tunnelling between branches, on forces from r²SCAN", "program": "The DFT code, phono3py 4.13 and FourPhonon 1.3, with our own scripts for the force constants", "known_error": "Our test against measurement left out runs that failed such a check."}, "notes": ["The crystal is taken as perfectly ordered, and any mixing of its elements on one kind of site, as in a solid solution, would usually lower the conductivity, and greatly if their masses differ widely.", "An element's sites are numbered in the order in which the structure lists them.", "Wavevectors q are in the reciprocal axes of the conventional cell.", "The remaining notes are on the crystal's structure and ground state.", "The gap in r²SCAN is typically 20 to 30% too narrow, by our tests."], "caution": "Some of these results are doubtful; see the notes after them.", "values": {"conductivity_W_per_m_K": null}, "structure": {"cell": {"a": 10.002, "b": 12.46, "c": 4.727}, "sites": [["Cs", "4c", 0.1441, 0.25, 0.222], ["P", "8d", 0.0886, 0.6292, 0.2169], ["P", "8d", 0.1573, 0.5005, 0.7252], ["N", "4c", 0.379, 0.25, 0.7951], ["N", "8d", 0.0577, 0.0959, 0.6805], ["N", "8d", 0.1169, 0.6049, 0.8908], ["N", "8d", 0.2019, 0.5456, 0.3914]], "relaxed_in": "r²SCAN", "starting_structure": "a calculated one from the Materials Project"}, "ground_state": {"method": "r²SCAN", "program": "dft", "energy_above_hull_meV_per_atom": 0, "magnetic_order": "none"}, "notes_on_the_results": {"notes": ["The conductivity isn't settled, since the mesh of phonons is too coarse for it.", "The solution itself came to 7.12 W/(m K), as a mean over directions. That and the figures below may be far off, and count as no values. The force constants were fitted to the forces in 36 randomly displaced supercells, with Born charges found by perturbation theory with r²SCAN.", "By direction, the solution came to 5.78 W/(m K) along a, 7.10 along b and 8.47 along c.", "The heat capacity is 2.78 MJ/(m³ K). In displacements as large as classical thermal motion's, the cubic forces are 17% of the harmonic ones. The strongest bonds set that figure, which says little of a loosely held atom. Over all the modes, most of which carry little heat, the phonons' widths are on average 1.4% of their frequencies. Four-phonon collisions make 7% of the scattering of those that carry the heat.", "Half of the heat is carried by phonons below 65 cm⁻¹, and nine tenths below 357, in a spectrum that reaches 1366 and whose widest gap runs from 982 to 1179. Half is carried by free paths of over 58 nm, in modes that hold 0.33% of the heat capacity. Half is carried by phonons that are faster than 3.7 km/s, and half by those that live longer than 17 ps. These medians follow whichever modes still carry the heat, so more scattering can raise them.", "By frequency, in steps of 50 cm⁻¹ from zero, the shares of the heat are 25, 36, 6, 6, 6, 6, 4, 3, 2 and 1%, with 5% above 500. By branch, counted from the lowest at each wavevector, the first 6 carry 28, 24, 8, 0, 0 and 0%, and the other 138 together 39%.", "These are the 8 modes with the largest shares of the heat on this mesh of 81 wavevectors, each with its number of equivalent wavevectors, its frequency, speed and lifetime, and their joint share: branch 1 at q = (0, 0, 1/9), ×2, 39 cm⁻¹, 4.7 km/s, 90 ps, 7.6%; branch 2 at q = (0, 1/3, 0), ×2, 46 cm⁻¹, 4.7 km/s, 55 ps, 6.1%; branch 2 at q = (0, 0, 1/9), ×2, 40 cm⁻¹, 4.9 km/s, 65 ps, 6.0%; branch 1 at q = (0, 1/3, 0), ×2, 44 cm⁻¹, 4.6 km/s, 49 ps, 5.4%; branch 1 at q = (1/3, 0, 0), ×2, 52 cm⁻¹, 4.1 km/s, 43 ps, 4.7%; branch 3 at q = (0, 0, 1/9), ×2, 62 cm⁻¹, 5.9 km/s, 29 ps, 4.0%; branch 1 at q = (0, 1/3, 1/9), ×4, 55 cm⁻¹, 3.5 km/s, 33 ps, 3.4%; branch 2 at q = (0, 1/3, 1/9), ×4, 58 cm⁻¹, 4.0 km/s, 25 ps, 3.4%. The modes nearest Γ also stand for the longer waves that the mesh misses, so their shares, and those of the lowest frequencies, depend on the mesh.", "It would be 7% higher without four-phonon scattering, 1% higher with one isotope of each element, and the same by relaxation times, which treat every collision as resisting the flow. Tunnelling between modes gives 11% of it, or 0.82 W/(m K), which is left out of the shares of the heat above. Our own correction for the longest sound waves, which phono3py's mesh samples poorly, gives 18% of the conductivity. In grains of 100 nm, whose walls scatter every phonon, it is 4.51 W/(m K), or 63% as much. That includes 0.82 W/(m K) of tunnelling, which was calculated again with the walls' scattering added to the modes' widths. Of the heat in those grains, tunnelling aside, half is carried below 160 cm⁻¹ and nine tenths below 453, and the lowest three branches carry 35%. With tunnelling, the conductivity within such a grain is 4.04 W/(m K) along a, 4.33 along b and 5.15 along c. Tunnelling isn't calculated again for the mean values without four-phonon scattering and with one isotope of each element, but is held at 0.82 W/(m K).", "By the fitted force constants, the lowest optical mode at Γ is 77 cm⁻¹, with 92% of its kinetic energy on Cs; and the lowest mode of the waves that double the cell, at q = (0, 1/2, 0), is 63 cm⁻¹, moving the atoms mostly along c, with 61% of its kinetic energy on Cs, 22% on P (11% on P2 and 11% on P1) and 17% on N. A mode can be low because its atoms are heavy, so these shares needn't show which atom is held most loosely.", "A separate calculation of its harmonic spectrum, by frozen waves, found no imaginary mode at its own wavevectors.", "The remaining notes are on the crystal's structure and ground state.", "Learned potentials relaxed some other structures of this formula and put them higher, and DFT didn't calculate them, so one may still be lower."]}, "run_times": {"this_property": ["Drawing of randomly displaced supercells: 4 s on 4 vCPUs (AMD EPYC).", "r²SCAN single point, 40 runs: from 9 s (144 atoms, 2 k-points) to 42 s (240 atoms, 4 k-points) on 16 vCPUs, summing to 13 min.", "r²SCAN DFPT permittivity and Born charges with their ground state (48 atoms, 16 k-points, further k-points of its own for the field's response): 36 s on 16 vCPUs (AMD EPYC).", "phono3py and FourPhonon, phonon Boltzmann transport with three-phonon scattering and randomly sampled four-phonon processes, after a fit of force constants to given forces (48 atoms, 81 three-phonon q-points): 9.7 min on 16 vCPUs (AMD EPYC).", "Together these used 6.2 vCPU-hours."]}}